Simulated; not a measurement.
{"step": "Ru(C6H6)* → Ru(cyclo[CCHCHCHCHCH])* + H*", "abbreviations": {"C6H6": "benzene, C6H6"}, "face": "Ru(0001)", "about": "Part of a network of reactions for the thermal atomic layer deposition of Ru on itself. The slab was cut from the crystal at rev-vdW-DF2's lattice (a = 2.711, c = 4.276 Å), and is 6.4 Å thick, with its lowest 50% of atoms held. In rev-vdW-DF2's tests of this slab with Cl, CO and an adatom, a finer k-mesh than the energies' moved an energy of adsorption by up to 0.01 eV (0.5%), a wider cell (where the site was the same) by 0.01 eV (0.6%), and more held layers by 0.07 eV (3.3%), where the percentages are of those energies' mean size.", "method": "Plane-wave PAW DFT in our DFT code. rev-vdW-DF2 made the structures and vibrations, from starts that learned potentials proposed, and r²SCAN+rVV10, optB88-vdW and RPBE are single points on those structures. optB88-vdW is close kin to rev-vdW-DF2, so their agreement shows little, and RPBE has no dispersion, so it binds large fragments too weakly. A star marks what is adsorbed. Each fragment is alone in its cell on a clean face, where a film that grows is crowded and rough. Energies are electronic, with no zero-point energy unless they say so. The slab is Ru64, with its lowest 32 atoms held, in a cell of 1.02 nm² by 25 Å, with a dipole correction. Its k-mesh is 2×2 shifted for structures and 3×3 shifted for energies, which are extrapolated from a Gaussian smearing of 0.2 eV. Each energy had a search for lower electronic states. rev-vdW-DF2's also tested for a magnet, and the other methods have spin only where it found one. Wavenumbers are with the slab held still, so by the reduced mass the stretch of a bond to one of its atoms is too low, by up to about half where that atom is much the lighter. Reactants and products are each at their lowest found, and apart, from runs that aren't among those timed here. Atoms count as bonded within 1.22 times the sum of their covalent radii plus 0.1 Å, and hollows of different stacking aren't told apart.", "search": "The learned potential PET-MAD began 18 scans and 40 guesses with the bonds half made, and refined the lowest, which it also tried at 24 other places. Another learned potential climbed from 32 copies of the lowest tops. DFT tried 3 of the lowest paths, and a lower one may exist. Moves between sites and conformers are taken to be faster than the step. One calculator jumped between all these structures, which is the likely cause of any warning on its trajectory's energy.", "known_errors": ["Against 15 barriers of small molecules on Ru, Rh, Ir and NiAl, derived from measurements (three are those of functionals that match molecular beams, one of them RPBE), the mean absolute error was 0.41 eV (46% of the mean size) in rev-vdW-DF2, 0.50 (55%) in r²SCAN+rVV10, 0.35 (39%) in optB88-vdW and 0.16 (18%) in RPBE. On average rev-vdW-DF2 put the 7 from the gas 0.56 eV (77%) too low, the 5 splittings on the surface 0.29 eV (31%) too low and the 3 recombinations 0.28 eV (22%) too high. In rev-vdW-DF2, 29 differences between them of over 0.2 eV (0.87 on average) were 58% off, and 86% had the right sign. So rev-vdW-DF2 missed our pass mark (0.2 eV and 25%, with differences under 50% off and 85% right in sign). RPBE met it. Trends between faces are barely tested. No measured case had a halogen, a precursor or a large ligand, or was on Mo or a silicide.", "In all 26 whole reactions that were checked against tabulated enthalpies (of metal halides, carbonyls and RuO₄), all four methods put the way from the gaseous precursor to the film too far uphill, by a mean 1.6 to 1.9 eV a molecule (47% to 57% of the mean size). Their spread doesn't show this error, and how it's shared among the steps is unknown.", "A random 162 steps were searched again on PET-MAD alone, about three times as hard and from another seed. In rev-vdW-DF2 its top was over 0.1 eV lower (about 14% of a typical barrier) in 24, and that much higher in 11. Only 10 of the lower ones were converged saddles that lead to the products, and those were at most 0.5 eV lower.", "As a test of the program alone, VASP made r²SCAN+rVV10 single points on the same structures for 1099 steps of smaller fragments without spin. Its barriers differed from our DFT code's by a mean 0.004 eV (0.6% of their mean size), and by at most 0.03."], "outcome": "The top is a saddle that was converged on DFT's forces, with a negative curvature along its mode. DFT relaxations from its two sides gave the structures before and after it. Those could stop at 0.05 eV/Å, so either may be a shelf and no true minimum.", "top_above_the_reactants_eV": {"rev-vdW-DF2": 1.15, "r²SCAN+rVV10": 1.17, "optB88-vdW": 1.27, "RPBE": 1.44, "range": "0.29 eV, 23% of their mean size (0.12 eV without RPBE)"}, "reaction_energy_eV": {"rev-vdW-DF2": -0.22, "r²SCAN+rVV10": -0.34, "optB88-vdW": 0.0, "RPBE": 0.59, "range": "0.93 eV, 323% of their mean size (0.34 eV without RPBE)", "signs": "differ, but only by RPBE's"}, "rates": {"about": "By transition-state theory, at kT/h over the highest in free energy of the top and the two sides, with no tunnelling, diffusion or count of equivalent paths. Where two fragments meet, a constant is per site, and is to be multiplied by both coverages. The adsorbate's atoms vibrate harmonically on a rigid slab, with imaginary modes and those under 50 cm⁻¹ raised to that, which understates the entropy of what is loosely bound.", "°C": [200, 300, 400], "forward": {"rev-vdW-DF2_zero_point_change_to_the_top_eV": -0.2, "rev-vdW-DF2_prefactor_over_the_top_at_300_°C_per_s": "1.3e+12", "log10_rate_constant_per_s": {"rev-vdW-DF2": [1.9, 3.8, 5.1], "r²SCAN+rVV10": [1.7, 3.6, 4.9], "optB88-vdW": [0.6, 2.6, 4.1], "RPBE": [-1.3, 1.1, 2.8], "range": [3.2, 2.7, 2.3], "range_without_RPBE": [1.3, 1.2, 1.0]}}, "backward": {"rev-vdW-DF2_zero_point_change_to_the_top_eV": -0.01, "rev-vdW-DF2_prefactor_over_the_top_at_300_°C_per_s": "4.8e+13", "log10_rate_constant_per_s": {"rev-vdW-DF2": [-0.9, 1.7, 3.5], "r²SCAN+rVV10": [-2.3, 0.5, 2.5], "optB88-vdW": [0.1, 2.5, 4.3], "RPBE": [4.5, 6.2, 7.4], "range": [6.8, 5.7, 4.9], "range_without_RPBE": [2.4, 2.0, 1.8]}}}, "in_rev-vdW-DF2": {"apart": {"Ru(C6H6)*": "Ru to 3 Ru", "Ru(cyclo[CCHCHCHCHCH])*": "Ru to 3 Ru; C to 1 Ru (×6)", "H*": "H to 3 Ru"}, "along_the_path": {"before": {"eV_against_the_top_on_the_structures_mesh": -1.15, "parting_C4–H5_Å": 1.09, "bonded": "Ru to 3 Ru"}, "top": {"eV_against_the_top_on_the_structures_mesh": 0.0, "parting_C4–H5_Å": 1.52, "bonded": "Ru to 3 Ru; C to 1 Ru; H to 1 Ru"}, "after": {"eV_against_the_top_on_the_structures_mesh": -0.54, "parting_C4–H5_Å": 2.8, "bonded": "Ru to 3 Ru; C to 1 Ru; H to 3 Ru"}}, "at_the_top": {"bonds_to_the_slab_Å": {"Ru1–Ru(s)": [2.39, 2.62, 2.62], "C4–Ru(s)": [2.14], "H5–Ru(s)": [1.68]}, "own_bonds_Å": {"Ru1–C2": 2.29, "Ru1–C4": 2.31, "C2–C4": 1.45, "Ru1–C6": 2.3, "C4–C6": 1.45, "Ru1–C8": 2.27, "C6–C8": 1.42, "Ru1–C10": 2.25, "C8–C10": 1.42, "Ru1–C12": 2.27, "C2–C12": 1.42, "C10–C12": 1.42}, "bader_charge_e": -0.03, "bader_charges_e": {"Ru1": 0.26, "C2": -0.09, "C4": -0.18, "C6": -0.09, "C8": -0.08, "C10": -0.09, "C12": -0.08}, "work_function_eV": {"clean": 5.3, "with_it": 4.03}, "d_band_centre_of_the_bonded_atoms_when_clean_eV": -1.46, "largest_move_of_a_slab_atom_Å": 0.25, "wavenumbers_cm-1": "780i 55 83 85 144 165 180 277 284 304 374 438 472 563 579 609 761 814 845 881 904 931 965 993 1014 1120 1135 1242 1316 1363 1386 1449 1451 1750 3025 3029 3097 3103 3118", "structure_Å": "Ru1 0.00 0.00 1.96; C2 1.21 -1.78 2.74; H3 2.18 -2.17 2.41; C4 0.00 -2.30 2.17; H5 -0.01 -3.78 1.83; C6 -1.22 -1.78 2.75; H7 -2.18 -2.17 2.42; C8 -1.22 -0.74 3.72; H9 -2.18 -0.34 4.06; C10 0.00 -0.19 4.20; H11 0.00 0.63 4.91; C12 1.22 -0.74 3.72; H13 2.17 -0.34 4.06; Ru(s) -1.44 -0.95 -0.02; Ru(s) 1.43 -0.94 -0.02; Ru(s) -0.01 1.48 0.08; Ru(s) 0.00 -3.24 0.24"}}, "doubts": ["Some of these results are doubtful; see the notes after them."], "notes_on_the_results": {"doubts": ["Ru(cyclo[CCHCHCHCHCH])* has a ring that lies on the slab, and holds its Ru by only one carbon, so it's well on the way to splitting."]}, "run_times": ["a search for a fragment's poses with the learned potential PET-MAD (77 atoms): 221 s on 16 vCPUs (AMD EPYC).", "a search for a step's saddles with the learned potential PET-MAD (77 atoms): 360 s on 16 vCPUs (AMD EPYC).", "rev-vdW-DF2 search for a saddle and its ends in our DFT code, with the learned potential PET-MAD choosing the steps (77 atoms): 666 s on 16 vCPUs (AMD EPYC).", "rev-vdW-DF2 relaxation of a slab in our DFT code (64 atoms): 29 s on 16 vCPUs (AMD EPYC).", "rev-vdW-DF2 single point on a slab in our DFT code, with a search for lower electronic states, 3 runs (64 to 77 atoms): 18 to 319 s each on 16 vCPUs (AMD EPYC).", "r²SCAN+rVV10 single point on a slab in our DFT code, with a search for lower electronic states, 2 runs (64 to 77 atoms): 115 to 124 s each on 16 vCPUs (AMD EPYC).", "optB88-vdW single point on a slab in our DFT code, with a search for lower electronic states, 2 runs (64 to 77 atoms): 35 to 52 s each on 16 vCPUs (AMD EPYC).", "RPBE single point on a slab in our DFT code, with a search for lower electronic states, 2 runs (64 to 77 atoms): 31 to 36 s each on 16 vCPUs (AMD EPYC).", "searches for saddles and their ends with a learned potential, and not DFT (77 atoms): 12 s on one shared H100.", "rev-vdW-DF2 force constants of an adsorbate by finite differences in our DFT code, 3 runs (77 atoms): 282 to 363 s each on 16 vCPUs (AMD EPYC)."]}